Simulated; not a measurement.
{"formula": "Ag4CdSi2S7", "space_group": "Cc", "property": "point defect", "of": {"defect": "S on Si's site", "site": ["Si", "4a", 0.1362, 0.1856, 0.7157]}, "method": {"name": "HSE06 supercell at one k-point, with the atoms held where r²SCAN left them after a search in PBEsol, and corrected for its size", "program": "VASP 6.6.1, with our DFT code for the band gap and the permittivities, and pydefect 0.10.1 for the correction"}, "notes": ["Only the nearest neighbours are listed, so longer bonds may be left out.", "The remaining notes are on the crystal's structure and ground state.", "r²SCAN puts Cu's and Ag's filled d levels too high, so such a compound's gap is typically 0.6 to 1.1 eV too narrow, and can close."], "caution": "Some of these results are doubtful; see the notes after them.", "values": {"host_band_gap_eV": 2.38, "stable_charges": [0, -2], "further_charges_may_be_stable": true, "transition_levels": [{"charges": "0/-2", "above_valence_band_eV": 1.55, "below_conduction_band_eV": 0.83}]}, "structure": {"cell": {"a": 17.219, "b": 6.712, "c": 10.566, "beta": 93.35}, "sites": [["Ag", "4a", 0, 0.1034, 0], ["Ag", "4a", 0.0675, 0.2875, 0.3618], ["Ag", "4a", 0.219, 0.3033, 0.077], ["Ag", "4a", 0.2705, 0.1688, 0.46], ["Cd", "4a", 0.426, 0.1659, 0.1719], ["Si", "4a", 0.1362, 0.1856, 0.7157], ["Si", "4a", 0.3457, 0.3276, 0.7883], ["S", "4a", 0.0475, 0.3237, 0.8185], ["S", "4a", 0.1088, 0.1121, 0.1717], ["S", "4a", 0.1591, 0.3472, 0.5535], ["S", "4a", 0.2416, 0.1769, 0.8528], ["S", "4a", 0.3173, 0.3661, 0.2633], ["S", "4a", 0.3861, 0.1952, 0.6218], ["S", "4a", 0.4312, 0.2795, 0.9381]], "relaxed_in": "r²SCAN", "starting_structure": "a guess, made by putting other elements into another crystal's structure, and relaxing or resizing it with learned potentials"}, "ground_state": {"method": "r²SCAN", "program": "our DFT code", "energy_above_hull_meV_per_atom": 5, "magnetic_order": "none"}, "notes_on_the_results": {"notes": ["Charges from +2 to −2 were calculated, in a supercell of 84 atoms whose images lie 10.6 Å apart. There, at one mean-value k-point, away from Γ, VASP relaxed 21 defect structures with PBEsol, and then, with r²SCAN, the best at each charge that the defect held. A relaxation stops, often at its first step in the second functional, once it is predicted to gain under 4 meV more in the first or 8 meV in the second, and that gain is counted. One that runs out of steps may have up to 50 meV left. The size correction (after Kumagai and Oba) uses a static permittivity of 9.4 to 9.5 by axis. Of two sites it is on the one that is lowest at a charge of +2, by 0.53 eV in PBEsol. Its other charges were started only there, and on another site its levels may differ.", "VASP then ran HSE06 on four of the defect's structures and on the perfect cell, with the atoms held. Those are the states that were stable in r²SCAN or might become so, and the hybrid hasn't tested any other charge. The valence-band top is the perfect cell's highest level, moved by r²SCAN's step from its k-point to the true top, and the gap of 2.4 eV is HSE06's by our DFT code.", "A charge of +1 isn't counted, since its last carriers may belong to the host, and stay near the defect only in so small a cell. But it may be a real state of the defect.", "As the Fermi level rises through the gap, the defect's charge seems to go from +1 to 0, then −2. (+1/0) isn't settled, and came out 0.11 eV above the valence-band top and 2.27 eV below the conduction-band bottom. (0/−2) lies 1.55 eV above the valence-band top and 0.83 eV below the conduction-band bottom. It takes more than one electron at once (negative U), and there the charge −1 lies 0.28 eV higher.", "Counting from the valence-band top, the study from r²SCAN's energies, in the same gap, has (0/−2) at 1.48 eV.", "At a charge of +1, with one unpaired electron and 36% of the atoms' spin on one S, it has 3 S at 2.05 to 2.09 Å, where Si had 4 S at 2.09 to 2.26 Å (of which 1 S is now 2.99 Å away). At a charge of 0, it has 3 S at 2.06 to 2.11 Å, where Si had 4 S at 2.09 to 2.26 Å (of which 1 S is now 3.02 Å away). At a charge of −2, it has 2 S at 2.07 Å, where Si had 4 S at 2.09 to 2.26 Å (of which 2 S are now 3.07 to 3.26 Å away), and lies 0.8 Å off the site, and one Cd atom has moved 1.3 Å towards the defect's site."], "on_the_method": {"known_error": "This sort of defect wasn't checked systematically, but donors' levels deeper than 0.1 eV were 0.3 eV from measured ones on average, and anion vacancies' 0.5 eV."}}, "run_times": {"this_property": ["Our DFT code, r²SCAN single point (28 atoms, 24 k-points): 44 s on 4 vCPUs (AMD EPYC).", "Our DFT code, HSE06 single point with band energies (28 atoms, 30 k-points, bands at 2 k-points): 7.4 min on 32 vCPUs (AMD EPYC).", "Our DFT code, r²SCAN single point with band energies (28 atoms, 36 k-points, bands at 4 k-points): 16 s on 16 vCPUs (AMD EPYC).", "Our DFT code, r²SCAN DFPT Γ-point phonons, permittivity and Born charges with their ground state (28 atoms, 24 k-points, further k-points of its own for the field's response): 5.5 min on 16 vCPUs (AMD EPYC).", "pydefect, finite-size charge corrections, 22 runs: 2 to 3 s each on 4 vCPUs, summing to 45 s.", "Its runs, timed or not, include those on the perfect crystal, and the semilocal search for the defect's structures."]}}